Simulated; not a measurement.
{"formula": "Li4Ce3Ge4", "space_group": "Immm", "property": "surface energy and work function", "of": {"face": "(0 1 1)", "termination": "LiCe, with Ge at 0.30 Å beneath it as cut"}, "method": {"name": "r²SCAN on a slab", "program": "dft", "known_error": "In our r²SCAN tests on four faces of Fe and Ni, work functions were 0.25 to 1.0 eV too low, and Fe's mean surface energy matched measurement; other magnets' are untested."}, "notes": ["The slab was started in the crystal's magnetic order, and no other was tried at the face.", "Its f electrons can settle in other orbitals than the crystal's, which isn't checked directly. In our tests that moved a metal's surface energy by about 0.1 J/m², and made an oxide's far too high.", "The surface stress is rough: in our test on one face of a metal, it went from 0.8 to 1.9 N/m with the mesh and the thickness.", "The moments are sizes, for each element's outermost atoms, however deep those lie. Each is within a sphere whose radius is about 0.4 of its atom's shortest bond, so a change in that bond at the face changes the value by that alone.", "The cut breaks 16.6 Ce–Ge (3.22 to 3.61 Å), 11.0 Li–Ce (3.12 to 3.13 Å), 8.3 Ce–Ce (3.91 to 3.94 Å), 5.5 Li–Ge (2.74 Å) and 2.8 Ge–Ge (2.52 Å) bonds per nm², for the two new faces together.", "The slab is bare and stoichiometric. A learned potential (PET-OMat) chose its cut and starting positions, from which r²SCAN relaxed it. A reconstruction may have been missed, and no other thickness was tried.", "The remaining notes are on the crystal's structure and ground state.", "r²SCAN leaves the 4f electron of trivalent Ce at the Fermi level, which can make an insulator a metal. A partly filled 4f shell has several states in r²SCAN, and a calculation can end in one that is up to 0.1 eV per atom above the lowest.", "r²SCAN can give a metal moments that are too large, or that the real one lacks, and can choose the wrong order."], "caution": "The crystal's structure or ground state is in some doubt; see the notes after the results.", "values": {"surface_energy_J_per_m2": 1.01, "work_function_eV": 3.07, "tensile_surface_stress_averaged_over_directions_N_per_m": 0.7, "outer_atoms_move_out_from_slab_middle_A": {"Li": 0.1, "Ce": -0.18}, "moment_within_spheres_of_topmost_atoms_μB": {"Ce": 0.95}, "their_moment_within_spheres_in_the_crystal_μB": {"Ce": 0.92}}, "structure": {"cell": {"a": 4.458, "b": 6.872, "c": 14.715}, "sites": [["Li", "8l", 0, 0.3102, 0.3291], ["Ce", "2a", 0, 0, 0], ["Ce", "4j", 0.5, 0, 0.3672], ["Ge", "4h", 0, 0.1831, 0.5], ["Ge", "4i", 0, 0, 0.213]], "relaxed_in": "r²SCAN", "starting_structure": "a measured one from the Crystallography Open Database", "slab": {"atoms": 44, "thickness_A": 12.5, "surface_cell": {"a": 8.42, "b": 8.92, "gamma": 105.4}}}, "ground_state": {"method": "r²SCAN", "program": "dft", "energy_above_hull_meV_per_atom": 0, "magnetic_order": "antiferromagnetic", "kind_of_order_is_decided_in_this_method": false}, "notes_on_the_results": {"notes": ["The remaining notes are on the crystal's structure and ground state.", "The magnetic order is undecided, since the lowest states are too close to rank with confidence.", "The magnetic order is in doubt, since the runs that ranked the orders may have filled the orbitals differently.", "In its magnetic order, a distortion shifts atoms by up to 0.02 Å, which is averaged out in the structure that is given."]}, "run_times": {"this_property": ["The learned potential PET-OMat, first guess at the structure, which DFT may not use (22 atoms): 8 s on 4 vCPUs (AMD EPYC).", "The learned potential PET-OMat, screening and relaxations of candidate slabs, 5 runs: from 8 s (at most 96 atoms) to 6.1 min (at most 96 atoms, 11 faces) on 16 vCPUs (AMD EPYC), summing to 13 min.", "r²SCAN relaxation in a fixed cell, 4 runs (spin-polarised, cell with vacuum): from 4.4 min (44 atoms, 25 k-points, 5 steps) to 35 min (110 atoms, 9 k-points, 15 steps) on 16 vCPUs (Intel Xeon), summing to 62 min.", "r²SCAN single point, 7 runs (spin-polarised): from 2.0 min (22 atoms, 480 k-points) to 78 min (110 atoms, 16 k-points, cell with vacuum) on 16 vCPUs, summing to 2.1 h.", "Together these used 53 vCPU-hours.", "These runs were for 4 cuts of its faces together."]}}